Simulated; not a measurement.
{"series": "dissociative adsorption, as the site changes (reaction: Ga(C₂H₅)₃(g) → Ga(C₂H₅)₂* + C₂H₅*; crystal: GaAs; face: (001)-β2(2×4); cover of the other sites: none)", "what_changes": "the site", "about": "These values are gathered from the members' own records, and the series may have further members that aren't given here. A pair of members is compared in the methods that have both. The methods disagree on it if two put it in opposite orders, each by more than any stated margin, and it's otherwise too close to tell if one is within that margin. Signs are counted likewise. A percentage is null where the mean size is within the margin. Agreement between methods doesn't show that they're right.", "quantities": [{"quantity": "the adsorption energy, in eV", "methods_and_checks": ["Plane-wave PAW DFT on slabs in the DFT code, with no zero-point terms. A learned potential proposed the structures, r²SCAN+rVV10 converged them, and any other method is a single point on those. This sort of step missed our check against measurements. Against 3 measured activation energies of hydrides' and HCl's sticking on Si(001) and Ge(001), with zero-point terms added and the lowest of our mechanisms for each, r²SCAN+rVV10 was off by 0.33 eV on average (98% of their mean size), and too low in each. On the same structures the error was 0.26 eV (77%) in HSE06-D3(BJ), 0.21 eV (62%) in rev-vdW-DF2, 0.19 eV (57%) in RPBE. An apparent activation energy of sticking is only a rough measure of the saddle's energy from the gas. RPBE has no dispersion term, so can put a state that dispersion binds, as it does a large adsorbed molecule, far too high. The methods' agreement is therefore also counted without it."], "members": [{"member": "at a threefold atom at the trench's edge and the dimer atom that it bears (bare Ga and bare As)", "note": "In its lowest product a fragment is also bonded to a further atom of the surface, and other members may have missed such a form.", "r²SCAN+rVV10": -1.14, "HSE06-D3(BJ)": -1.3, "rev-vdW-DF2": -0.83, "RPBE": 0.57, "ωB97M-V": -1.16}, {"member": "at the two atoms of one dimer (bare As and bare As)", "r²SCAN+rVV10": -1.14, "HSE06-D3(BJ)": -1.3, "rev-vdW-DF2": -0.83, "RPBE": 0.57}], "agreement": {"margin": 0.03, "all methods but RPBE": {"on_each_member's_sign": {"agree": 2, "disagree": 0}, "on_each_pair's_order": {"agree": 0, "disagree": 0, "too_close_to_tell": 1}}, "all methods": {"on_each_member's_sign": {"agree": 0, "disagree": 2}, "on_each_pair's_order": {"agree": 0, "disagree": 0, "too_close_to_tell": 1}}, "HSE06-D3(BJ) against r²SCAN+rVV10": {"on_each_member's_sign": {"agree": 2, "disagree": 0}, "on_each_pair's_order": {"agree": 0, "disagree": 0, "too_close_to_tell": 1}, "mean_difference": -0.16, "mean_absolute_difference_as_percent_of_the_mean_size": 14.0, "mean_absolute_difference_in_changes_between_members_as_percent_of_their_mean_size": null}, "rev-vdW-DF2 against r²SCAN+rVV10": {"on_each_member's_sign": {"agree": 2, "disagree": 0}, "on_each_pair's_order": {"agree": 0, "disagree": 0, "too_close_to_tell": 1}, "mean_difference": 0.31, "mean_absolute_difference_as_percent_of_the_mean_size": 27.2, "mean_absolute_difference_in_changes_between_members_as_percent_of_their_mean_size": null}, "RPBE against r²SCAN+rVV10": {"on_each_member's_sign": {"agree": 0, "disagree": 2}, "on_each_pair's_order": {"agree": 0, "disagree": 0, "too_close_to_tell": 1}, "mean_difference": 1.71, "mean_absolute_difference_as_percent_of_the_mean_size": 150.0, "mean_absolute_difference_in_changes_between_members_as_percent_of_their_mean_size": null}}}, {"quantity": "the reaction energy, in eV", "methods_and_checks": ["Plane-wave PAW DFT on slabs in the DFT code, with no zero-point terms. A learned potential proposed the structures, r²SCAN+rVV10 converged them, and any other method is a single point on those. This sort of step missed our check against measurements. Against 3 measured activation energies of hydrides' and HCl's sticking on Si(001) and Ge(001), with zero-point terms added and the lowest of our mechanisms for each, r²SCAN+rVV10 was off by 0.33 eV on average (98% of their mean size), and too low in each. On the same structures the error was 0.26 eV (77%) in HSE06-D3(BJ), 0.21 eV (62%) in rev-vdW-DF2, 0.19 eV (57%) in RPBE. An apparent activation energy of sticking is only a rough measure of the saddle's energy from the gas. RPBE has no dispersion term, so can put a state that dispersion binds, as it does a large adsorbed molecule, far too high. The methods' agreement is therefore also counted without it."], "members": [{"member": "at a threefold atom at the trench's edge and the dimer atom that it bears (bare Ga and bare As)", "note": "In its lowest product a fragment is also bonded to a further atom of the surface, and other members may have missed such a form.", "r²SCAN+rVV10": -1.85, "HSE06-D3(BJ)": -2.1, "rev-vdW-DF2": -1.55, "RPBE": -0.4, "ωB97M-V": -1.9}, {"member": "at the two atoms of one dimer (bare As and bare As)", "r²SCAN+rVV10": -1.69, "HSE06-D3(BJ)": -1.93, "rev-vdW-DF2": -1.37, "RPBE": -0.06}], "agreement": {"margin": 0.03, "all methods but RPBE": {"on_each_member's_sign": {"agree": 2, "disagree": 0}, "on_each_pair's_order": {"agree": 1, "disagree": 0}}, "all methods": {"on_each_member's_sign": {"agree": 2, "disagree": 0}, "on_each_pair's_order": {"agree": 1, "disagree": 0}}, "HSE06-D3(BJ) against r²SCAN+rVV10": {"on_each_member's_sign": {"agree": 2, "disagree": 0}, "on_each_pair's_order": {"agree": 1, "disagree": 0}, "mean_difference": -0.245, "mean_absolute_difference_as_percent_of_the_mean_size": 13.8, "mean_absolute_difference_in_changes_between_members_as_percent_of_their_mean_size": 6.2}, "rev-vdW-DF2 against r²SCAN+rVV10": {"on_each_member's_sign": {"agree": 2, "disagree": 0}, "on_each_pair's_order": {"agree": 1, "disagree": 0}, "mean_difference": 0.31, "mean_absolute_difference_as_percent_of_the_mean_size": 17.5, "mean_absolute_difference_in_changes_between_members_as_percent_of_their_mean_size": 12.5}, "RPBE against r²SCAN+rVV10": {"on_each_member's_sign": {"agree": 2, "disagree": 0}, "on_each_pair's_order": {"agree": 1, "disagree": 0}, "mean_difference": 1.54, "mean_absolute_difference_as_percent_of_the_mean_size": 87.0, "mean_absolute_difference_in_changes_between_members_as_percent_of_their_mean_size": 112.5}}}]}